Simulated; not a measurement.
{"formula": "HoAsSe", "space_group": "Pnma", "property": "Bader charges", "method": {"name": "r²SCAN, with Bader's analysis of the density", "program": "our DFT code", "known_error": "In our tests on ten compounds of lanthanides with 4f in the core, our DFT code's charge on the lanthanide was 0.03 to 0.08 e higher than VASP's, and no other element's differed by more."}, "notes": ["A Bader charge is not an oxidation state: in a salt it's usually smaller, and in an alloy it also counts how the atoms share the space.", "Our own script averages the atoms' charges, and gives any maximum of the density on a bond between two like atoms of a non-metal or metalloid to those atoms.", "Electrons between the atoms, as in an electride, count as an atom's unless the density has a maximum there.", "The remaining notes are on the crystal's structure and ground state.", "Ho is calculated as trivalent, with its 4f electrons held in the core, so their moment and levels are left out. Its PAW file is pslibrary's, regenerated with an added f projector that was set by agreement with VASP."], "caution": "The crystal's structure or ground state is in some doubt; see the notes after the results.", "structure": {"cell": {"a": 17.392, "b": 3.876, "c": 3.91}, "sites": [["Ho", "4c", 0.1397, 0.25, 0.2356], ["As", "4c", 0.0017, 0.25, 0.7141], ["Se", "4c", 0.3125, 0.25, 0.2377]], "relaxed_in": "r²SCAN", "starting_structure": "a calculated one from the Materials Project"}, "values": {"mean_charges_e": {"Ho": 1.81, "As": -0.57, "Se": -1.25}, "mean_basin_volumes_Å3": {"Ho": 15.4, "As": 23.0, "Se": 27.5}}, "ground_state": {"method": "r²SCAN", "program": "our DFT code", "energy_above_hull_meV_per_atom": 0, "magnetic_order_without_4f_moments": "none"}, "notes_on_the_results": {"notes": ["The remaining notes are on the crystal's structure and ground state.", "Only estimates put some other structures of this formula higher, so one may still be lower. They rest partly on a stored DFT result in VASP's r²SCAN, shifted by a fit to the scale of our DFT code's r²SCAN, and partly on a structure that a learned potential relaxed, and DFT didn't.", "The ground state's bands, in r²SCAN, touch or overlap only slightly, and that functional can close a real gap."]}, "run_times": {"this_property": ["Our DFT code, r²SCAN single point with Bader charges (12 atoms, 160 k-points): 25 s on 4 vCPUs (AMD EPYC)."]}}